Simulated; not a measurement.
{"film": "amorphous In–Ga oxide (In:Ga = 2:1)", "defect": "one added H", "method": "Plane-wave PAW DFT in VASP 6.6.1, with the potentials In_d, Ga_d_GW, Zn, O and H, at 450 eV, in a periodic amorphous cell of about 72 metal atoms, made self-consistent at the one k-point (¼, ¼, ¼). Each run begins with a rough one in PBEsol, which in a charged cell gives a BRMIX warning, as it starts from neutral atoms. Every run is a single point at a structure that r²SCAN relaxed in our DFT code, in a cell that a learned potential had quenched. A defect's structure is a minimum from a search about one site. It needn't be the lowest there, nor its charge the stable one. The cell has one defect for about 100 O, and a uniform background cancels any charge. Its O are matched to the perfect film's by the least movement, which also names any vacant site, and a distance from the defect is from the nearest of that site and its H. r²SCAN and LAK are meta-GGAs, and HSE06 is a screened hybrid. A quadrupole coupling, as NMR sees it, is C_Q = eQV_zz/h, where V_zz is the largest principal value in size of the electric field gradient at the nucleus, with the atoms at rest and no spin. η is that tensor's asymmetry, from 0 to 1, and near 1 the sign of C_Q means little. Q is 2.85783 for ²H, −25.58 for ¹⁷O, 772 for ¹¹⁵In, 107 for ⁷¹Ga and 122 for ⁶⁷Zn, in mb (Pyykkö, Mol. Phys. 116, 1328, 2018), the last good to 8%. The cores are frozen, so their polarisation is left out. The atoms described are any H, any hydroxyl's O, the nearest metal to any H on metal and, where electrons are trapped, the nearby metal or pair of metals whose spheres gain most s electrons in r²SCAN. Beside an H, those must also match the metals that hold the electrons in our DFT code. If that leaves no O or no metal, the most changed one is added, which is that within 4 Å whose 1s level the defect moves most, up or down. In, Ga and Zn count as bonded to O within 2.65, 2.35 and 2.5 Å, and to H within 2.45, 2.2 and 2.25, and H to O within 1.3.", "film's_making": "The film is modelled by 8 cubic, periodic and stoichiometric cells of 180 atoms, with no surface and no hydrogen of their own. A learned potential cooled each from a melt, at 10 K/ps from 1,900 to 700 K, at no pressure. r²SCAN relaxed the cells to zero pressure, though a cube keeps a shear stress of about 1 GPa, and aged them: it put a vacancy (neutral, and +2) or a proton at each O, or a hydride beside each metal atom, relaxed, undid that and relaxed again, and kept any form that was over 0.04 eV lower with no O–O or metal–metal bond. A wider search can still find lower ones. A sputtered or ALD film isn't made so, and its structure may differ.", "known_errors": "Against PySCF's r²SCAN with all electrons in 11 small molecules, the gradients at In, Ga and Zn were on average 10 to 12% too small with the usual potentials, and 2 to 4% with semicore ones, which free the next s and p shells. With either they were about 4% too small at O, and 3% too large at H. In four cells of amorphous InGaZnO₄, semicore potentials raised In's by 10%, Ga's by 9% and Zn's by 4%. No value here is corrected for that. In five defects' cells with the usual potentials, a cutoff of 600 eV or four k-points moved an element's in r²SCAN by under 1% on average. No larger cell was tried, and no second code has repeated a film.", "lab_check": "Against seven measured couplings of Zn, Ga and O in crystalline oxides and hydroxides, r²SCAN's median miss was 20%, which misses our bar of 15%, LAK's 20% and HSE06's 18%. r²SCAN's were 20 to 26% too small at three Ga, 43% at the one Zn, and up to 17% too large at three O. With semicore potentials, which we tried afterwards, its median miss was 18%. We found none at In or H, or in a film.", "series": "Quadrupole couplings: added H atoms in amorphous In–Ga oxide (In:Ga = 2:1)", "cell": {"name": "cell 4, site 85", "atoms_with_no_defect": "In48 Ga24 O108", "side_Å": 13.19, "film's_density_g/cm³": 6.44}, "charge": "−1", "hydrogen_is": "H on metal", "atoms_within_4_Å_of_the_defect_or_described_below,_by_their_numbers_in_this_cell,_xyz_in_Å": "H 180: 0.00 0.00 0.00; Ga 70: 0.90 -0.25 -1.40; In 19: -0.30 0.22 2.15; O 124: 1.45 1.48 1.18; O 90: -1.34 -1.84 0.84; O 158: -0.48 -1.36 -2.04; O 131: 0.74 1.55 -1.99; O 153: 2.52 -0.71 -0.53; O 85: 1.24 -1.17 2.09; O 83: -2.18 1.39 -0.81; In 7: -2.71 -0.56 -0.26; Ga 60: 2.60 -0.08 1.18; O 172: -1.76 1.62 1.95; Ga 50: 0.38 -2.75 1.48; Ga 54: -1.65 2.82 0.51; In 29: 1.73 2.80 -0.53; In 36: -1.23 -3.21 -1.08; In 11: -1.31 2.17 -2.57; O 151: 0.56 -3.59 -0.14; O 128: -0.46 3.54 -0.71; O 136: 2.25 -0.17 -3.09; O 99: -1.58 -0.90 3.44", "about_this_form": ["This form is a minimum in r²SCAN, but not in HSE06. Relaxing it in HSE06 in our DFT code led to another structure, with a move of 1.0 Å and a formation energy about 0.2 eV lower. All values here, HSE06's included, are at r²SCAN's structure.", "This form came from a search for H on metal, which usually isn't the lowest at this charge: in r²SCAN a hydroxyl beside a metal–metal bond is often lower."], "nuclei": [{"nucleus": "²H of atom 180", "is": "an H on metal", "neighbours_(and_how_many_O_each_metal_has)": "Ga at 1.69 Å (4 O), In at 2.19 Å (5 O); nearest O at 2.38 and 2.42 Å", "C_Q_MHz": {"r²SCAN": 0.06, "LAK": 0.062, "HSE06": 0.063}, "η": {"r²SCAN": 0.15, "LAK": 0.16, "HSE06": 0.14}}, {"nucleus": "¹⁷O of atom 90", "is": "the most changed O within 4 Å", "neighbours_(and_how_many_O_each_metal_has)": "Ga at 2.03 Å (5 O), Ga at 2.04 Å (5 O), In at 2.18 Å (5 O), In at 2.37 Å (6 O)", "from_the_defect_Å": 2.42, "in_the_perfect_film": "Ga at 1.98 Å (5 O), In at 2.08 Å (5 O), In at 2.16 Å (6 O)", "moved_from_there_Å": 0.9, "in_the_perfect_film_in_r²SCAN": {"C_Q_MHz": 4.47, "η": 0.77}, "C_Q_MHz": {"r²SCAN": -2.49, "LAK": -2.37, "HSE06": -2.58}, "η": {"r²SCAN": 0.56, "LAK": 0.55, "HSE06": 0.6}}, {"nucleus": "⁷¹Ga of atom 70", "is": "the nearest metal to an H on metal", "neighbours": "O at 1.89, 1.89, 1.90 and 2.16 Å; H at 1.69 Å; nearest metal Ga at 3.09 Å", "from_the_defect_Å": 1.69, "in_the_perfect_film": "O at 1.83, 1.84, 1.86 and 1.93 Å; nearest metal In at 3.03 Å", "moved_from_there_Å": 0.36, "in_the_perfect_film_in_r²SCAN": {"C_Q_MHz": 23.0, "η": 0.53}, "C_Q_MHz": {"r²SCAN": -7.4, "LAK": -7.3, "HSE06": -7.8}, "η": {"r²SCAN": 0.8, "LAK": 0.79, "HSE06": 0.79}}], "other_atoms_within_4_Å": {"columns": "the atom (and its neighbours), its distance from the defect in Å, C_Q in MHz in the perfect film in r²SCAN, the same here in r²SCAN, LAK and HSE06, and η here in r²SCAN", "rows": ["In 19 (5 O and 1 H, was 6 O) 2.19 -186 -320 -319 -336 0.76", "O 124 (In2Ga2) 2.38 -2.24 -2.82 -2.76 -2.93 0.69", "O 158 (InGa2) 2.50 4.93 4.22 3.87 4.48 0.41", "O 131 (In3Ga) 2.63 2.99 2.94 2.86 3.01 0.14", "O 153 (InGa2) 2.67 4.78 4.26 3.97 4.38 0.69", "O 85 (In2Ga2) 2.70 -2.42 2.91 -2.80 3.06 0.96", "O 83 (In3Ga) 2.71 -2.35 -3.19 -3.01 -3.34 0.67", "In 7 (5 O) 2.78 278 234 230 247 0.98", "Ga 60 (5 O) 2.85 15.0 20.8 21.0 21.4 0.04", "O 172 (In2Ga) 3.08 2.11 2.58 2.29 2.75 0.15", "Ga 50 (5 O) 3.14 -9.4 -10.2 -10.2 -10.7 0.95", "Ga 54 (5 O) 3.31 -15.8 -15.3 -15.5 -15.9 0.36", "In 29 (5 O) 3.34 203 185 183 194 0.84", "In 36 (6 O, was 5 O) 3.60 -203 -172 -170 -182 0.56", "In 11 (7 O) 3.61 -239 -235 -235 -247 0.62", "O 151 (In2Ga) 3.64 4.84 4.21 3.86 4.46 0.38", "O 128 (In3Ga) 3.64 -3.22 -3.40 -3.26 -3.52 0.77", "O 136 (In3Ga) 3.83 -1.03 -1.07 -0.96 -1.15 0.54", "O 99 (In2Ga) 3.89 5.23 5.68 5.26 5.96 0.25"]}, "run_times": ["r²SCAN ground state, with core levels and field gradients, in VASP, 2 runs (180 to 181 atoms): 775 to 1,107 s each on 16 vCPUs (AMD EPYC).", "LAK ground state, with core levels and field gradients, in VASP (181 atoms): 655 s on 16 vCPUs (AMD EPYC).", "HSE06 ground state, with core levels and field gradients, in VASP (181 atoms): 3,986 s on 16 vCPUs (AMD EPYC)."]}